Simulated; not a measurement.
{"formula": "YIr2In5", "space_group": "Immm", "property": "Mössbauer parameters", "of": {"nucleus": "193Ir"}, "method": {"name": "r²SCAN", "program": "dft", "known_error": "These runs use's own PAW data, which differ from the ground state's."}, "notes": ["Spin–orbit coupling is left out, which can move the gradients at and beside Ir and In. In our tests it moved some heavy elements' by next to nothing, and Bi's in Bi₂Se₃ by over half."], "structure": {"cell": {"a": 3.963, "b": 8.584, "c": 10.213}, "sites": [["Y", "2a", 0, 0, 0], ["Ir", "4j", 0.5, 0, 0.2352], ["In", "2d", 0.5, 0, 0.5], ["In", "8l", 0, 0.1967, 0.3467]], "relaxed_in": "r²SCAN", "starting_structure": "a guess, made by putting other elements into a known structure and scaling its cell"}, "values": {"sites": {"Ir": {"isomer_shift_mm_per_s": -0.1, "quadrupole_splitting_mm_per_s": 2.75, "Vzz_1e21_V_per_m2": 17.5, "asymmetry": 0.33, "Vzz_axis": "along a"}}}, "ground_state": {"method": "r²SCAN", "program": "dft", "energy_above_hull_meV_per_atom": 97, "magnetic_order": "none"}, "notes_on_the_results": {"notes": ["The parameters are for atoms at rest. Velocities are for the γ ray of 73 keV. The splitting has the sign of eQVzz, for the ground level's tabulated quadrupole moment Q of +751 mb (Stone, IAEA, INDC(NDS)-0833, 2021).", "By Löwdin's projections in the DFT code, Ir's d orbitals hold 8.25 electrons, and dxy + dx²−y² − (dxz + dyz)/2 − dz² is −0.05, with z along the axis of Vzz. These counts move charge from anions to cations, so they compare only between sites with like neighbours, and to about 0.03 electron. A positive imbalance makes Vzz more positive, but uneven p orbitals, which aren't counted, often outweigh it.", "The isomer shift is against Ir metal, from the density at the nucleus by a straight line that is fitted to the measured shifts of 7 sites. So few sites make the known error itself unsure, and five of them are complex ions, which we calculated in salts of our own choice."]}, "run_times": {"this_property": ["r²SCAN single point with electric field gradients (8 atoms, 2,304 k-points): 1.9 min on 4 vCPUs (Intel Xeon).", "r²SCAN single point with electric field gradients on a coarser k-mesh as a check (8 atoms, 1,152 k-points): 89 s on 4 vCPUs (Intel Xeon).", "r²SCAN single point (8 atoms, 640 k-points): 29 s on 4 vCPUs (AMD EPYC).", "Together these used 15 vCPU-minutes."]}}